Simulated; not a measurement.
{"formula": "Ba6P2NSe", "space_group": "P2_1/c", "property": "band gap", "method": {"name": "HSE06, without phonons or spin–orbit coupling", "program": "dft", "known_error": "In our tests HSE06 left no gap in two magnets that are measured to have one of about 1 eV or more."}, "notes": ["The calculation keeps the crystal's symmetry, so it could miss a gap that needs orbitals or charges to order, or atoms to pair."], "caution": "The crystal's structure or ground state is in some doubt; see the notes after the results.", "values": {"band_gap_eV": 0.0}, "structure": {"cell": {"a": 7.427, "b": 8.394, "c": 13.162, "beta": 123.78}, "sites": [["Ba", "4e", 0.0888, 0.2064, 0.4308], ["Ba", "4e", 0.2269, 0.6684, 0.4302], ["Ba", "4e", 0.3696, 0.052, 0.2288], ["P", "4e", 0.2004, 0.0989, 0.7467], ["N", "2a", 0, 0, 0], ["Se", "2d", 0.5, 0, 0.5]], "relaxed_in": "r²SCAN+rVV10", "starting_structure": "a calculated one from the Alexandria database"}, "ground_state": {"method": "r²SCAN+rVV10", "program": "dft", "energy_above_hull_meV_per_atom": 76, "band_gap_eV": 0.0, "magnetic_order": "ferromagnetic", "kind_of_order_is_decided_in_this_method": false}, "notes_on_the_results": {"notes": ["The valence and conduction bands overlap, by at least 0.36 eV.", "It isn't counted as a half-metal in HSE06: the minority spin has a gap of 1.63 eV, but the Fermi level lies at or beyond its upper edge.", "The remaining notes are on the crystal's structure and ground state.", "The magnetic order is undecided, since a rougher run with opposed spins, which are slight within the atomic spheres, ended near or below parallel spins and wasn't followed up. DFT often gives a metal weak moments that the real one lacks, so this one's may not be real."]}, "run_times": {"this_property": ["HSE06 single point with band energies (20 atoms, 18 k-points, bands at 12 k-points, spin-polarised): 47 s on 32 vCPUs (AMD EPYC)."]}}